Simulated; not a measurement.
{"formula": "Sr2PdO3", "space_group": "Immm", "property": "large polarons", "method": {"name": "r²SCAN, by Fröhlich's model and Feynman's solution of it, from the band masses, the Born charges and the vibrations at Γ", "program": "dft", "known_error": "In our tests on six simple semiconductors and halides, the electrons' coupling lay within 20% of the value that follows from measurements in five (listed by Devreese, arXiv:cond-mat/0004497) and was half of it in CuCl (whose measured phonon we took from memory), and holes, edges of d or f bands and compounds of Pb, Bi or Po weren't tested."}, "notes": ["Masses are in electron masses, at the polar phonons' energy from each band edge, and α is the Fröhlich coupling. The model leaves out short-range forces, which can trap a carrier whatever its α.", "Here k is in the reciprocal vectors of the cell that is given."], "caution": "Some of these results are doubtful; see the notes after them.", "values": {"electron_frohlich_coupling": null, "electron_polaron_binding_meV": null, "electron_polaron_mass_m_e": null, "hole_frohlich_coupling": null, "hole_polaron_binding_meV": null, "hole_polaron_mass_m_e": null, "mean_longitudinal_polar_phonon_meV": null}, "structure": {"cell": {"a": 3.533, "b": 4, "c": 12.797}, "sites": [["Sr", "4i", 0, 0, 0.353], ["Pd", "2a", 0, 0, 0], ["O", "2d", 0.5, 0, 0.5], ["O", "4i", 0, 0, 0.1602]], "relaxed_in": "r²SCAN", "starting_structure": "a measured one from the Crystallography Open Database"}, "ground_state": {"method": "r²SCAN", "program": "dft", "energy_above_hull_meV_per_atom": 0, "magnetic_order": "none"}, "notes_on_the_results": {"notes": ["A vibration at Γ is imaginary, at 89i cm⁻¹, so the crystal would distort. That vibration's kinetic energy is 52% O, 36% Pd and 12% Sr.", "ε∞ is 5.07. What follows is for the undistorted crystal, and leaves out any vibration that stays imaginary with the long wave's own field. By the others, 1/ε∞ − 1/ε₀, as a mean over directions, is 0.121. The longitudinal polar modes that screen most lie between 24 and 86 meV. One mean stands for them only roughly. Of all this, only ε∞ counts as a value.", "Electrons, at Γ: the conductivity mass is 0.45, and α uses ⟨√m⟩² = 0.96. Summed over the polar modes, α is 2.04, and with a mean phonon of 50 meV the length √(ħ/2mω) is 8.9 Å. The polaron is bound by 105 meV, and its mass is 0.87. With the band's anisotropy, the coupling is taken to add to the polaron's mass as α = 3.11 would in a round band. By direction and band, the masses run from about 0.18 to 13 or more, so one mass stands for them only roughly. None of these numbers for the electrons counts as a value, since the crystal would distort, and since in r²SCAN another valley at the zone-boundary point k = (0, 0, 1), or a flat stretch of the band, lies within 0.05 eV of their edge, and the model leaves that out.", "Holes, at the zone-boundary point k = (0, 0.5, 0.5): the conductivity mass is 1.5, and α uses ⟨√m⟩² = 3.2. Summed over the polar modes, α is 3.68, and with a mean phonon of 51 meV the length √(ħ/2mω) is 4.8 Å. The polaron is bound by 198 meV, and its mass is 8.9. With the band's anisotropy, the coupling is taken to add to the polaron's mass as α = 5.77 would in a round band. By direction and band, the masses run from about 0.60 to 120 or more, so one mass stands for them only roughly. The polaron's mass is unsure, since at so strong a coupling it rises steeply with any error in α, and the carrier may trap itself. None of these numbers for the holes counts as a value, since the crystal would distort, and since in r²SCAN another valley at the zone-boundary point k = (0.5, 0.5, 0), or a flat stretch of the band, lies within 0.05 eV of their edge, and the model leaves that out.", "With so narrow a calculated gap, ε∞ and a light band's mass can be far off, and the polarons' values with them.", "The remaining notes are on the crystal's structure and ground state.", "In our tests on compounds of Rh, Ir, Pd, Pt or Au with oxygen or a halogen, so narrow a gap in r²SCAN was typically 45 to 65% narrower than HSE06's, which may itself be too wide."]}, "run_times": {"this_property": ["r²SCAN DFPT Γ-point phonons, permittivity and Born charges with their ground state (6 atoms, 243 k-points, 243-point k-mesh for the density and further k-points of its own for the field's response): 24 s on 16 vCPUs (AMD EPYC).", "r²SCAN single point with band energies, 7 runs (6 atoms, 243 k-points): from 6 s (bands at 5 k-points) to 11 s (bands at 105 k-points) on 4 vCPUs (AMD EPYC), summing to 55 s.", "Together these used 10 vCPU-minutes."]}}